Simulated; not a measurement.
{"formula": "SrMg2FeH8", "space_group": "P-3m1", "property": "refractive index and optical absorption", "method": {"name": "r²SCAN by independent particles, moved to HSE06's gap, without excitons, local fields, phonons or spin–orbit coupling", "program": "dft"}, "notes": ["The onsets share the error of HSE06's gap. In our tests on eight compounds of Cr, Fe, Co or Ni without moments, HSE06's gap was always wider than the measured one, by 0.5 to 2.3 eV, about as much as it lay above plain r²SCAN's.", "The remaining notes are on the crystal's structure and ground state.", "The gap in r²SCAN is typically 20 to 30% too narrow, by our tests."], "caution": "Some of these results are doubtful; see the notes after them.", "values": {"refractive_index_at_long_wavelengths": 1.94, "electronic_permittivity": 3.76, "refractive_index_at_589_nm": 1.98, "refractive_index_at_589_nm_by_polarisation": {"across c": 1.99, "along c": 1.97}, "birefringence_at_long_wavelengths": 0.022, "birefringence_at_589_nm": 0.022, "abbe_number": 31, "onset_of_direct_absorption_at_1_per_μm_eV": 4.32, "onset_above_band_gap_eV": 0.46, "onset_of_direct_absorption_at_10_per_μm_eV": 5.8, "direct_absorption_at_589_nm_per_μm": 0, "efficiency_of_an_ideal_solar_cell_0.5_μm_thick_by_direct_absorption_percent": 0.0}, "structure": {"cell": {"a": 4.468, "c": 6.539}, "sites": [["Sr", "1a", 0, 0, 0], ["Mg", "2d", "1/3", "2/3", 0.3791], ["Fe", "1b", 0, 0, 0.5], ["H", "2d", "1/3", "2/3", 0.0882], ["H", "6i", 0.1611, 0.8389, 0.643]], "relaxed_in": "r²SCAN", "starting_structure": "a calculated one from the Materials Project"}, "ground_state": {"method": "r²SCAN", "program": "dft", "energy_above_hull_meV_per_atom": 0, "magnetic_order": "none"}, "notes_on_the_results": {"notes": ["The shift to HSE06's gap, of 1.61 eV, is probably set by d or f levels. It would then be false for the other transitions, and this spectrum far from the real one.", "Every transition is moved up by 1.61 eV, which makes the least direct gap 3.97 eV, as in HSE06. The band gap in HSE06 is 3.86 eV, and without phonons nothing is absorbed between the two.", "The transition across r²SCAN's least direct gap, at M, is forbidden or nearly so: its Kane energy 2|p|²/m is under 0.01 eV. The first transition at that point whose mean Kane energy is 1 eV or more lies 2.98 eV higher.", "Direct absorption that is under 1 per μm, but can still matter in a thick piece, begins at the least direct gap of 3.97 eV.", "Some polarisation reaches 1 per μm at 4.25 eV, and at 4.35 eV all of them do, a spread of 0.10 eV. By axis, it is first reached at 4.35 eV across c and 4.25 eV along c.", "Up to 11 eV, the mean ε₂, smoothed, has a peak of 7.0 at 9.0 eV.", "If this gap lies between the filled and the empty d levels of Fe, HSE06 may overstate it, since in pyrite it sets such levels over 1 eV farther apart than GW does (Zhang and Jiang, 2021, Front. Chem. 9, 747972). The onsets would then be too high, and the index too low."], "on_the_method": {"known_error": "In our test on pyrite, in which so large a shift was set by d levels, this method put the edge of absorption over 1 eV too high."}}, "run_times": {"this_property": ["HSE06 single point with band energies (12 atoms, 100 k-points, bands at 4 k-points): 8 s on 16 vCPUs (AMD EPYC).", "r²SCAN single point with independent-particle optics, 2 runs (12 atoms, 240 k-points): 7 s (1 k-point for the optics, 27 empty bands) and 2.5 min (39 empty bands) on 4 vCPUs (AMD EPYC).", "Together these used 13 vCPU-minutes."]}}